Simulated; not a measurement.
{"formula": "Sc4NiAu2Zn", "space_group": "R-3m", "property": "optical response and colour of a metal", "method": {"name": "r²SCAN", "program": "dft", "known_error": "In our tests on 21 metals, its reflectance near 633 nm missed the measured one by 4 percentage points in the median, but by 19 to 28 in copper, TiN and AuAl₂, and in an earlier test by 38 in VN."}, "notes": ["The spectrum is that of independent particles, without local fields or spin–orbit coupling. The free electrons' damping isn't calculated, but taken as 0.1 eV. The transitions between bands are smeared by 0.1 eV, and their lifetimes, which would smooth peaks and dips, are left out.", "A reflectance is a flat surface's at normal incidence, and the colour is that of its mirror reflection in daylight. They and ε are means over polarisations. The film is free-standing and has that mean ε, and the sunlight is AM1.5G. The sphere is far smaller than the wavelength, and a value for a range is a mean over photon energy. The dip is the lowest clear local minimum from 390 to 750 nm, and its place is only rough.", "r²SCAN puts the filled d bands of Au too high, so any transitions from them begin too low, in a true metal by some tenths of an eV.", "The lowest plasmon is taken as the first energy at which ε₁ rises through zero with an ε₂ under 2, or under 5 if that zero is sharp. The strongest peak of energy loss can lie far higher. Over 8 eV ε₁ often grazes zero, so the plasmon can be many eV wide, and another zero could have counted. Its energy hasn't been tested against measurement."], "values": {"unscreened_plasma_energy_of_free_electrons_eV": 4.51, "least_unscreened_plasma_energy_over_polarisations_eV": 4.13, "polarisation_of_plasmon_and_onset": "across c", "lowest_plasmon_eV": 12.36, "interband_onset_eV": null, "reflectance_percent": {"450 nm": 39, "550 nm": 39, "633 nm": 41, "650 nm": 42}, "permittivity_at_633_nm": {"ε1": 0.08, "ε2": 9.6}, "dip_in_reflectance": {"wavelength_nm": 400, "reflectance_percent": 33}, "interband_ε2": {"0.5 eV": 90, "0.75 eV": 30, "1 eV": 13, "1.25 eV": 7.5, "1.5 eV": 7.2, "2 eV": 9.5, "3 eV": 7.9, "5 eV": 8.1}, "colour_CIELAB": {"L*": 69, "a*": 2, "b*": 2, "C*": 3}, "sunlight_absorbed_by_an_opaque_piece_percent": 42, "daylight_through_a_10_nm_film_percent": 42, "width_of_hyperbolic_range_eV": 0.0, "absorption_of_a_small_sphere_in_water_um2_per_um3": {"400 to 700 nm": 22, "700 to 1350 nm": 11}, "mean_interband_ε2_from_800_to_2500_nm": 23}, "structure": {"cell": {"a": 4.702, "c": 22.903}, "sites": [["Sc", "6c", 0, 0, 0.1198], ["Sc", "6c", 0, 0, 0.3709], ["Ni", "3a", 0, 0, 0], ["Au", "6c", 0, 0, 0.2449], ["Zn", "3b", 0, 0, 0.5]], "relaxed_in": "r²SCAN", "starting_structure": "a calculated one from the Alexandria database"}, "ground_state": {"method": "r²SCAN", "program": "dft", "energy_above_hull_meV_per_atom": 32, "magnetic_order": "none"}, "notes_on_the_results": {"notes": ["The free electrons' plasma energy is 4.51 eV (4.7 across c and 4.1 along c). The plasmon is given for light polarised across c, where the crystal conducts best. That polarisation's ε₁ first rises through zero at 1.97 eV, but with an ε₂ of 9.0 that is too damped to count as a plasmon. The lowest zero that is sharp, or has little loss, is the plasmon at 12.36 eV.", "Up to 8 eV, the mean ε₂ of the transitions between bands has local peaks of 9.9 at 2.6 eV, 10 at 3.5 eV and 7.7 at 7.0 eV. For light polarised across c, the ε₂ of the transitions between bands is already over 1 at 0.3 eV, the lowest energy that is looked at, so no onset is given. A clear window, in which it stays under 1 just above the plasmon, is looked for only where the plasmon lies under 5 eV.", "At 633 nm, depending on the polarisation, it reflects 40% across c and 43% along c, a contrast of 3 points.", "The absorption of a small sphere of it in water has no strong, clear peak between 0.5 and 5 eV, but rises to 56 μm² per μm³ by 5 eV. The sphere's plasmon needs ε₁ near −3.5 and a small ε₂.", "From 4.31 eV to 4.51 eV, ε₁ is negative for one polarisation and positive for another, and that is the widest of several such stretches. But to count as hyperbolic it has to be larger in size than ε₂ in both, and no such range is 0.05 eV wide. Within that stretch it comes nearest at 4.44 eV, where ε is 0.57 + 8.5i across c and −0.22 + 8.2i along c."]}, "run_times": {"this_property": ["r²SCAN single point with independent-particle optics (8 atoms, 500 k-points, 126 bands, k·p interpolation between the k-points): 81 s on 4 vCPUs (AMD EPYC)."]}}